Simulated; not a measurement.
{"formula": "La4Si2O7Se3", "space_group": "I4_1/amd", "property": "point defect", "of": {"defect": "Mg on La's site", "site": ["La", "16h", 0, 0.0094, 0.3343]}, "method": {"name": "DD-RSH-CAM supercell at one k-point, with the atoms held where r²SCAN left them after a search in PBEsol, and corrected for its size", "program": "VASP 6.6.1, with our DFT code for the band gap and the permittivities, and pydefect 0.10.1 for the correction", "known_error": "Four deep acceptors' levels were 0.4 to 1.2 eV deeper than measured."}, "notes": ["Charges from +1 to −1 were calculated, in a supercell of 64 atoms whose images lie 11.4 Å apart. There, at one mean-value k-point, away from Γ, VASP relaxed eleven defect structures with PBEsol, and then, with r²SCAN, the best at each charge that the defect held. A relaxation stops, often at its first step in the second functional, once it is predicted to gain under 4 meV more in the first or 8 meV in the second, and that gain is counted. One that runs out of steps may have up to 50 meV left. The size correction (after Kumagai and Oba) uses a static permittivity of 17.6 to 18.1 by axis. Of two sites it is on the one that is lowest at a charge of −1, by 0.36 eV in PBEsol. Its other charges were started only there, and on another site its levels may differ.", "VASP then ran DD-RSH-CAM on four of the defect's structures and on the perfect cell, with the atoms held. Those are the states that were stable in r²SCAN or might become so, and the hybrid hasn't tested any other charge. The valence-band top is the perfect cell's highest level, moved by r²SCAN's step from its k-point to the true top, and the gap of 3.9 eV is DD-RSH-CAM's by our DFT code. DD-RSH-CAM's share of exact exchange falls from 100% at short range to 19% at long range, which is the inverse of the crystal's electronic permittivity, and is half way between at 0.4 Å.", "This Mg has no valence electron left to give once the defect's charge is −1, so at +1 the further holes are on the host's atoms. Only the nearest neighbours are listed, so longer bonds may be left out.", "In our tests on nine oxides of Zn, Cd or main-group metals, DD-RSH-CAM's gap was always wider than the measured one, by 0.7 eV on average. So this gap may be too wide, and levels may lie nearer one edge or both than is given.", "The remaining notes are on the crystal's structure and ground state.", "The gap in r²SCAN is typically 20 to 30% too narrow, by our tests."], "caution": "Some of these results are doubtful; see the notes after them.", "structure": {"origin_choice": 2, "cell": {"a": 12.307, "c": 14.75}, "sites": [["La", "16g", 0.1719, 0.4219, 0.875], ["La", "16h", 0, 0.0094, 0.3343], ["Si", "16h", 0, 0.1266, 0.0944], ["O", "8e", 0, 0.25, 0.1376], ["O", "16h", 0, 0.0274, 0.1698], ["O", "32i", 0.1155, 0.1098, 0.0421], ["Se", "4a", 0, 0.75, 0.125], ["Se", "4b", 0, 0.25, 0.375], ["Se", "16f", 0.3529, 0, 0]], "relaxed_in": "r²SCAN", "starting_structure": "a calculated one from the Materials Project"}, "values": {"host_band_gap_eV": 3.89, "stable_charges": [1, -1], "transition_levels": [{"charges": "+1/-1", "above_valence_band_eV": 0.97, "below_conduction_band_eV": 2.92}]}, "ground_state": {"method": "r²SCAN", "program": "our DFT code", "energy_above_hull_meV_per_atom": 0, "magnetic_order": "none"}, "notes_on_the_results": {"notes": ["As the Fermi level rises through the gap, the defect's charge goes from +1 to −1. (+1/−1) lies 0.97 eV above the valence-band top and 2.92 eV below the conduction-band bottom. It takes more than one electron at once (negative U), and there the charge 0 lies 0.27 eV higher.", "Counting from the valence-band top, the study from r²SCAN's energies, in HSE06's gap of 3.3 eV, has (+1/0) unsettled at 0.31 eV; (0/−1) at 0.77 eV. That puts (0/−1) 2.56 eV below HSE06's conduction-band bottom. That study's energy at a charge of 0 isn't plain r²SCAN's, whose self-interaction tends to spread a carrier. The trapped hole's energy is taken from its orbital, as calculated in the same structure without that carrier.", "At a charge of −1, it has 2 O at 2.06 to 2.17 Å and 3 Se at 2.78 to 2.85 Å, where La had 3 O at 2.44 to 2.55 Å and 3 Se at 3.04 Å (of which 1 O is now 3.50 Å away and 1 Se is now 3.80 Å away), and lies 0.8 Å off the site. At a charge of +1, it has 3 O at 2.00 to 2.05 Å and 2 Se at 2.66 to 3.11 Å, where La had 3 O at 2.44 to 2.55 Å and 3 Se at 3.04 Å (of which 1 Se is now 3.56 Å away), and lies 0.6 Å off the site, and one Se atom has moved 1.1 Å towards the defect's site, and two Se have formed a bond of 2.42 Å.", "With self-interaction taken out, the study in r²SCAN traps a hole 0.77 eV from the valence-band top, at a charge of 0. Methods can differ by half an eV or more on such a carrier, even on one structure.", "Much of the conduction-band bottom lies on La, whose 4f levels r²SCAN misplaces, so the defect's levels are less sure than usual."]}, "run_times": {"this_property": ["Our DFT code, r²SCAN DFPT permittivity and Born charges with their ground state (64 atoms, 16 k-points, further k-points of its own for the field's response): 5 s on one H100 GPU.", "Our DFT code, RPA@r²SCAN dielectric matrix at one q-point with its ground state (64 atoms, 1 k-point, 4,660 empty bands, 100 eV screening cutoff): 18 min on 16 vCPUs (AMD EPYC).", "Our DFT code, DD-RSH-CAM single point (64 atoms, 2×2×2 k-mesh): 7.4 min on 32 vCPUs (AMD EPYC).", "Our DFT code, DD-RSH-CAM's screened stand-in single point with band energies (64 atoms, 2×2×2 k-mesh, bands at 1 k-point): 8.8 min on 32 vCPUs (AMD EPYC).", "Our DFT code, r²SCAN single point (64 atoms, 2×2×2 k-mesh): 23 s on 4 vCPUs (AMD EPYC).", "Our DFT code, HSE06 single point with band energies (64 atoms, 2×2×2 k-mesh, bands at 1 k-point): 14 min on 32 vCPUs (AMD EPYC).", "Our DFT code, r²SCAN single point with band energies (64 atoms, 16 k-points, bands at 4 k-points): 23 s on 16 vCPUs (AMD EPYC).", "Our DFT code, r²SCAN DFPT Γ-point phonons, permittivity and Born charges with their ground state (64 atoms, 16 k-points, further k-points of its own for the field's response): 5.2 min on 16 vCPUs (AMD EPYC).", "pydefect, finite-size charge corrections, 25 runs: 2 to 4 s each on 4 vCPUs (AMD EPYC), summing to 68 s.", "Its runs, timed or not, include those on the perfect crystal, and the semilocal search for the defect's structures."]}}